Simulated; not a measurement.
{"formula": "MgSn2O5", "space_group": "Cmcm", "property": "point defect", "of": {"defect": "Al on Mg's site"}, "method": {"name": "HSE06 supercell at one k-point, with the atoms held where r²SCAN left them after a search in PBEsol, and corrected for its size", "program": "VASP 6.6.1, with our DFT code for the band gap and the permittivities, and pydefect 0.10.1 for the correction", "known_error": "Twenty donors' levels were 0.13 eV from measured ones on average, but the eight deeper than 0.1 eV were 0.3 off and the worst 1.2."}, "notes": ["Charges from +1 to −1 were calculated, in a supercell of 80 atoms whose images lie 10.2 Å apart. There, at one mean-value k-point, away from Γ, VASP relaxed ten defect structures with PBEsol, and then, with r²SCAN, the best at each charge that the defect held. A relaxation stops, often at its first step in the second functional, once it is predicted to gain under 4 meV more in the first or 8 meV in the second, and that gain is counted. One that runs out of steps may have up to 50 meV left. The size correction (after Kumagai and Oba) uses a static permittivity of 8.1 to 10.8 by axis.", "Only the nearest neighbours are listed, so longer bonds may be left out.", "The remaining notes are on the crystal's structure and ground state.", "The gap in r²SCAN is typically 20 to 30% too narrow, by our tests."], "caution": "Some of these results are doubtful; see the notes after them.", "values": {"host_band_gap_eV": 3.6, "stable_charges": [1, 0], "transition_levels": [{"charges": "+1/0", "above_valence_band_eV": 3.55, "below_conduction_band_eV": 0.05, "kind": "shallow donor"}]}, "structure": {"cell": {"a": 3.941, "b": 10.319, "c": 10.214}, "sites": [["Mg", "4c", 0, 0.1877, 0.25], ["Sn", "8f", 0, 0.1356, 0.5666], ["O", "4c", 0, 0.7745, 0.25], ["O", "8f", 0, 0.0516, 0.1151], ["O", "8f", 0, 0.3059, 0.0642]], "relaxed_in": "r²SCAN", "starting_structure": "a calculated one from the Materials Project"}, "ground_state": {"method": "r²SCAN", "program": "our DFT code", "energy_above_hull_meV_per_atom": 57, "magnetic_order": "none"}, "notes_on_the_results": {"notes": ["VASP then ran HSE06 on two of the defect's structures and on the perfect cell, with the atoms held. Those are the states that were stable in r²SCAN or might become so, and the hybrid hasn't tested any other charge. The valence-band top is the perfect cell's highest level, moved by r²SCAN's step from its k-point to the true top, and the gap of 3.6 eV is HSE06's by our DFT code. These values leave out spin–orbit coupling, which hardly changes the ground state's gap.", "As the Fermi level rises through the gap, the defect's charge goes from +1 to 0. (+1/0) is shallow: no deeper state of its electron was found, and a hydrogen-like model with a calculated band mass of 0.3 free-electron masses binds it by roughly 0.048 eV. No negative state was found to be stable in the gap.", "Counting from the valence-band top, the study from r²SCAN's energies, in the same gap, has (+1/0) shallow, about 0.048 eV from the conduction-band bottom by a hydrogen-like model.", "At a charge of +1, it has 6 O at 1.85 to 2.16 Å, where Mg had 6 O at 1.97 to 2.26 Å.", "In HSE06 some of the charge is in a band at a charge of 0, so that state is left out.", "At a charge of −1 the extra electrons spread widely from each of the search's usual starting structures that settled in PBEsol, whose conduction band lies too low. So four distorted starting structures were relaxed again at a k-point where that band lies 0.99 eV higher. None gave a settled structure with those electrons localised in the gap. A DX centre isn't ruled out.", "These further numbers aren't settled. A state at a charge of 0 isn't counted, since some of the charge is in a band. If it is counted, then by HSE06's own states, at +1 and 0, (+1/0) lies 0.34 eV inside the conduction band. The energy of so spread an electron depends on the cell. At its one k-point, the perfect crystal's lowest empty level lies 0.72 eV above the conduction-band bottom, and the electron gains up to 0.13 eV by exchange with itself.", "A shallow level's depth isn't the hybrid's own, since the model takes its mass and permittivity from the study in r²SCAN. HSE06 often makes so wide a gap too narrow, by a few tenths of an eV or, in the widest, by over 2 eV, so levels may lie further from one edge or both than is given, and one just inside the true gap may be missed."]}, "run_times": {"this_property": ["Our DFT code, r²SCAN single point (16 atoms, 48 k-points): 13 s on 4 vCPUs (Intel Xeon Platinum 8488C).", "Our DFT code, HSE06 single point with band energies (16 atoms, 81 k-points, bands at 3 k-points): 86 s on 16 vCPUs (AMD EPYC).", "Our DFT code, r²SCAN single point with band energies (16 atoms, 96 k-points, bands at 4 k-points): 8 s on 4 vCPUs (Intel Xeon 6975P-C).", "Our DFT code, r²SCAN DFPT Γ-point phonons, permittivity and Born charges with their ground state (16 atoms, 80 k-points, further k-points of its own for the field's response): 88 s on 4 vCPUs (Intel Xeon 6975P-C).", "pydefect, finite-size charge corrections, 12 runs: 2 to 3 s each on 4 vCPUs (AMD EPYC), summing to 30 s.", "Its runs, timed or not, include those on the perfect crystal, and the semilocal search for the defect's structures."]}}